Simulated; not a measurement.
{"formula": "CsGaHP3O10", "space_group": "C2", "property": "Pockels effect", "method": {"name": "r²SCAN perturbation theory for χ⁽²⁾, the Raman tensors, the Born charges and the vibrations at Γ, in a clamped cell at 0 K and at low optical frequency", "program": "The DFT code, with our own scripts for combining those by Veithen, Gonze and Ghosez's formula", "known_error": "In our tests of χ⁽²⁾, from which the electrons' part follows, on 17 crystals with gaps over 1.5 eV in r²SCAN, a main entry was typically 15% from the one measured with infrared light and at worst 3 times it, in NaNO₂, and small entries were far rougher."}, "notes": ["The electrons' response keeps r²SCAN's own gap, which is about 5.7 eV on its k-mesh, though a mesh can miss the band edges. The electrons' part of r doesn't rest on the vibrations, and is given for its own best directions.", "The groups that contain hydrogen are held in one orientation here. In a real crystal such groups often turn or are disordered, which can average their share of the effect away.", "Here x lies along a, and z is normal to a and b.", "The remaining notes are on the crystal's structure and ground state.", "The gap in r²SCAN is typically 20 to 30% too narrow, by our tests."], "structure": {"cell": {"a": 9.066, "b": 8.756, "c": 6.23, "beta": 111.88}, "sites": [["Cs", "2a", 0, 0, 0], ["Ga", "2b", 0, 0.6645, 0.5], ["H", "2b", 0, 0.2541, 0.5], ["P", "2a", 0, 0.5678, 0], ["P", "4c", 0.1819, 0.3831, 0.3946], ["O", "4c", 0.0517, 0.6603, 0.8383], ["O", "4c", 0.0596, 0.2568, 0.3579], ["O", "4c", 0.1431, 0.4581, 0.1384], ["O", "4c", 0.1494, 0.8297, 0.534], ["O", "4c", 0.1658, 0.5103, 0.5495]], "relaxed_in": "r²SCAN", "starting_structure": "a measured one from the Crystallography Open Database"}, "values": {"largest_r_pm_per_V": null, "largest_n3r_pm_per_V": null, "largest_n3r_over_the_permittivity_along_the_field_pm_per_V": null, "largest_electrons_part_pm_per_V": 0.39, "refractive_indices_for_light_polarised": {"at θ = 58° from z and φ = 0° from x": 1.542, "along b": 1.547, "at θ = 32° from z and φ = 180° from x": 1.566}}, "ground_state": {"method": "r²SCAN", "program": "dft", "energy_above_hull_meV_per_atom": 0, "magnetic_order": "none"}, "notes_on_the_results": {"notes": ["No r is given. A vibration at Γ is imaginary, at 387i cm⁻¹, so in r²SCAN the crystal would distort, unless zero-point motion or heat holds it. The ions' response is given only at a minimum. That vibration's kinetic energy is 56% H, 29% P and 14% O. Moving the atoms along the vibration at 387i cm⁻¹ would lower the space group to P1."]}, "run_times": {"this_property": ["r²SCAN DFPT Raman tensors and χ⁽²⁾ with their ground state (16 atoms, 3×3×3 k-mesh, further k-points of its own for the field's response): 42 s on 16 vCPUs (AMD EPYC).", "r²SCAN DFPT Γ-point phonons, permittivity and Born charges with their ground state (16 atoms, 45 k-points, further k-points of its own for the field's response): 38 s on 16 vCPUs (AMD EPYC).", "Together these used 21 vCPU-minutes."]}}